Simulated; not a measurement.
{"formula": "Ba4CeS6", "space_group": "R-3c", "property": "relaxed structure and formation energy", "method": {"name": "r²SCAN+rVV10", "program": "dft", "known_error": "On compounds with a large volume per atom in our tests, it missed measured formation enthalpies by 0.06 eV per atom and volumes by 1.7% on average. Its competing phases and elements may have used any of our builds. Put on one zero, their energies agreed within 0.13 meV per atom in nine of ten, but about one magnetic run in fifty ended in another state."}, "notes": ["A learned potential took the relaxation's first steps, and DFT finished it. No distortion of lower symmetry was looked for, except any that an order of spins or orbitals brings, so the crystal may be unstable against one.", "The hull is built from a list of measured and predicted phases of these elements, in the same method. Most of those were relaxed by a learned potential and then loosely by DFT, which in a few left the potential's cell as it was.", "A label such as Ba1 counts that element's sites, in the structure's order.", "The formation energy is relative to bcc Ba, fcc Ce and orthorhombic S₈.", "Our list of phases has no other structure of this formula, so none was compared.", "r²SCAN leaves the 4f electron of trivalent Ce at the Fermi level, which can make an insulator a metal. A partly filled 4f shell has several states in r²SCAN, and a calculation can end in one that is up to 0.1 eV per atom above the lowest.", "The gap in r²SCAN+rVV10 is typically 20 to 30% too narrow, by our tests."], "caution": "Some of these results are doubtful; see the notes after them.", "values": {"formation_energy_eV_per_atom": -2.365, "energy_above_hull_meV_per_atom": 0, "cohesive_energy_eV_per_atom": 5.25, "band_gap_eV": 1.48, "gap_is_direct": true, "least_direct_gap_eV": 1.48, "density_g_per_cm3": 4.48, "volume_Å3_per_atom": 29.68, "magnetic_order": "none", "dimensions_of_bonding": 3, "is_polar": false, "nearest_neighbours_Å": {"Ce–S": 2.72, "Ba–S": 3.12}, "neighbours": {"Ba1": "6 S at 3.12 Å [distorted BaS₆ trigonal prism]", "Ba2": "8 S at 3.24 to 3.42 Å", "Ce": "6 S at 2.72 Å [CeS₆ octahedron]", "S": "1 Ce at 2.72 Å and 5 Ba at 3.12 to 3.42 Å"}, "shortest_distances_of_other_pairs_Å": {"Ba–Ce": 3.79}, "lowest_mixture_of_other_formulas": [{"formula": "BaS", "space_group": "Fm-3m", "share_of_atoms": 0.636, "formation_energy_eV_per_atom": -2.448, "structure_is_from": "the Materials Project"}, {"formula": "BaCe2S5", "space_group": "P2_1/c", "share_of_atoms": 0.364, "formation_energy_eV_per_atom": -2.202, "structure_is_by_analogy": true}], "energy_above_that_mixture_meV_per_atom": -6}, "structure": {"cell": {"a": 12.212, "c": 15.17}, "sites": [["Ba", "6a", 0, 0, 0.25], ["Ba", "18e", 0.3726, 0, 0.25], ["Ce", "6b", 0, 0, 0], ["S", "36f", 0.0276, 0.1934, 0.3953]], "relaxed_in": "r²SCAN+rVV10", "before_relaxation": {"source": "a guess, made by putting other elements into another crystal's structure, and relaxing or resizing it with learned potentials", "space_group": "R-3c", "cell": {"a": 12.302, "c": 15.196}, "sites": [["Ba", "6a", 0, 0, 0.25], ["Ba", "18e", 0.3711, 0, 0.25], ["Ce", "6b", 0, 0, 0], ["S", "36f", 0.0273, 0.1924, 0.3956]]}}, "notes_on_the_results": {"notes": ["Through its 6 S, Ba1 shares faces with 2 Ce, edges with 9 Ba, and corners with 6 Ba (Ba–S–Ba 165°). Through its 8 S, Ba2 shares faces with 4 Ba and 2 Ce, edges with 7 Ba, and corners with 6 Ba and 2 Ce. Through its 6 S, Ce shares faces with 8 Ba, and corners with 6 Ba.", "The relaxed crystal is itself among the listed phases, one built by analogy with a form of Ba₄USe₆.", "No moments survive from a start with parallel spins.", "The band gap is direct, at a point near k = (0, 0, 1.19). The conduction bands are as low at Γ, to within 0.01 eV. Here k is in the reciprocal axes of the conventional cell.", "Its Ce comes out tetravalent, with no moment, which is doubtful in a compound without N, O, F or Cl: in our tests Ce was trivalent in all 30 such compounds that had a gap and a measured structure, though most of their formulas ask for that. So the real crystal, if it exists, may have moments on Ce, and then a narrower gap or none, whatever the method's usual error."]}, "run_times": {"relaxation_and_ground_state": ["The learned potential PET-MAD, first guess at the structure, which DFT may not use (22 atoms): 13 s on 4 vCPUs (AMD EPYC).", "r²SCAN+rVV10 single point, 2 runs (22 atoms): 6 s (3×3×3 k-mesh, spin-polarised) and 6 s (54 k-points) on 16 vCPUs (AMD EPYC).", "r²SCAN+rVV10 relaxation (22 atoms, 3×3×3 k-mesh, 4 steps): 7 s on 16 vCPUs (AMD EPYC).", "r²SCAN+rVV10 single point with band energies, 3 runs (22 atoms, 3×3×3 k-mesh): from 7 s (bands at 14 k-points) to 12 s (bands at 35 k-points) on 16 vCPUs (AMD EPYC), summing to 29 s.", "Together these used 14 vCPU-minutes."]}}